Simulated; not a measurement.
{"material": "amorphous B₀.₈Al₀.₂O₁.₅ on Si", "family": "amorphous insulators on silicon, germanium and other cubic channels", "design": {"channel": "Si", "host": "B", "guest": "Al", "share": 0.2, "nitrogen": 0}, "what": "band alignment of amorphous B₀.₈Al₀.₂O₁.₅ and Si(001), as the mean of 10 stacks", "method": "A stack is periodic, with two abrupt interfaces on Si(001), and has no native oxide, interlayer, hydrogen or fixed charge. The insulator has just enough extra anions to take the electrons of the faces' cut bonds. The insulator was melted and quenched between the faces by the learned potential PET-MAD, with every mass set to 25 u, under restraints that keep the channel whole, its back bonds free of anions, the anions apart and the film unpolarised. Then r²SCAN relaxed it for up to about eight steps at one k-point, with the channel's inner planes held, and lined up the two sides by the potentials at their atoms. The insulator's edges are medians over 6 cells of the glass alone, which PET-MAD quenched and r²SCAN relaxed. They are from PBE0 with 1/ε∞ of exact exchange, in one snapshot of PET-MAD's zero-point and 300 K vibrations. The channel's edges are HSE06's at r²SCAN's lattice, with the valence edge raised as spin–orbit coupling raises r²SCAN's. The code is our DFT code, but for the channel's lattice and spin–orbit shift and the glass's ε∞, which are VASP's. The optical permittivity is from r²SCAN in VASP.", "check_against_measurements": {"summary": "This method failed its check, against internal photoemission from one group on 12 channels and photoemission from seven groups on silicon. Between channels, a change in the insulator's conduction edge over the channel's valence edge was 0.68 eV off (root mean square), where 0.5 was allowed and predicting no change gives 0.70. A change of insulator was 0.69 eV off for electrons, against 0.64, and 0.87 for holes, against 0.92. Without silica, both were about twice as far off as predicting no change. Against internal photoemission, the conduction edges of insulators other than silica lay 0.5 eV too low on silicon, on average, and 0.5 eV too high on germanium. Barriers for holes were 0.7 eV too high on average, and Al₂O₃'s and HfO₂'s on silicon 0.9 to 2.3 eV too high. Nine of the alloy channels weren't compared, SiGe among them. The channel's gap, which the barrier for electrons subtracts, is unchecked, as are the density, the permittivity and the bonds.", "properties": {}}, "caveats": ["The potential feels no long-range field, and it sets where the ions near the interface end up, and so the interface's dipole. Melting eight pairs again in r²SCAN moved their mean barriers by up to 0.7 eV, and the standard errors leave that out.", "A stack has a gap if r²SCAN gives it over 0.3 eV at its one k-point. The others are averaged in, and the mean is unsound if they are the majority.", "By our own rule, a cell is partly crystallised if its cations' strongest Bragg peak is over half a perfect crystal's. Glassy ones have 0.15 to 0.4 of it, and some lie between.", "The hybrid's gaps of these glasses can miss those of real films by about 2 eV either way. Silica's is 9.9 eV against a measured 8.9 (Afanas'ev and Stesmans, 2000)."], "percent_of_stacks_with_a_gap": 90.0, "channel_gap_ev": 1.117, "values": {"electron_barrier_ev": 2.571, "hole_barrier_ev": 5.628, "insulator_gap_ev": 9.316, "density_g_cm3": 1.843, "optical_permittivity": 2.093}, "standard_errors_of_sampling": {"electron_barrier_ev": 0.228, "hole_barrier_ev": 0.238, "insulator_gap_ev": 0.151, "density_g_cm3": 0.063, "optical_permittivity": 0.049}, "standard_deviation_between_stacks_ev": 0.688, "with_the_glass_edges_from": {"r2scan": {"electron_barrier_ev": 1.56, "hole_barrier_ev": 3.074}, "hse06": {"electron_barrier_ev": 1.805, "hole_barrier_ev": 3.963}, "dielectric_dependent_pbe0_at_rest": {"electron_barrier_ev": 2.827, "hole_barrier_ev": 5.928}}, "partly_crystallised_but_counted_with_the_rest": {"stacks": "0 of 10", "cells_of_the_glass": "0 of 6"}, "definitions": "The barrier for holes is the channel's valence edge less the insulator's, and that for electrons is the insulator's conduction edge less the channel's. By our own rule, the glass's valence edge passes over one filled level for every 20 anions, which in oxides usually puts it 0.2 to 0.7 eV under the highest, and with nitrogen can put it further. Its conduction edge passes over up to as many empty levels that are spread over fewer than ten atoms.", "run_times": ["r²SCAN and HSE06 on the channel's crystal in our DFT code (8 atoms): 26 s on 16 vCPUs (Intel Xeon).", "melt, quench and vibrations of the glass with PET-MAD, 6 runs (125 atoms): 2,141 to 2,921 s each on 4 vCPUs (AMD EPYC).", "r²SCAN relaxation of the glass in our DFT code, 6 runs (125 atoms): 354 to 1,582 s each on 16 vCPUs (AMD EPYC, Intel Xeon).", "levels of the glass in our DFT code, once with HSE06 and twice with dielectric-dependent PBE0, 6 runs (125 atoms): 179 to 398 s each on 16 vCPUs (AMD EPYC, Intel Xeon).", "melt and quench of the insulator on the channel with PET-MAD, 10 runs (254 atoms): 858 to 1,445 s each on 16 vCPUs (AMD EPYC, Intel Xeon).", "r²SCAN relaxation of the stack in our DFT code, 10 runs (254 atoms): 155 to 271 s each on 16 vCPUs (AMD EPYC, Intel Xeon)."]}